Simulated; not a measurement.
{"formula": "Sc3MnNi8", "space_group": "R3m", "property": "orbital make-up of the electronic states", "method": {"name": "r²SCAN, with Löwdin's projections of the states", "program": "our DFT code", "known_error": "In our tests on 61 crystals, our DFT code and VASP agreed within 0.05 eV on a centre and 1 point on a share nine times in ten, but another choice of orbitals often changes a share by 10 to 60% of itself, and typically moves a centre by 0.1 eV, or by 0.3 for an early metal's d and 0.7 for a metal's p."}, "notes": ["Our DFT code projects the states on free atoms' orbitals, made orthogonal by Löwdin's method, and our own script averages over energy, so counts and shares are approximate.", "A shell's centre is the mean energy of the middle 80% of its filled states, over all its element's atoms, and its marks are the means around their 10% and 90% points. Its count includes its share of the bonds, so a formally empty shell has one too.", "Energies are from the Fermi level, and states are counted down to −12 eV, or −17 for Sc 3d. A shell may have gaps between its marks, so its centre is a mean and needn't be a level. Weight in a distant band can pull a mark far out, and the centre too.", "Densities of states are of both spins, and are converged to about 5%, except beside narrow peaks and in dips. Those at the Fermi level are averaged over about 0.1 eV, so beside a steep edge they take in its tail.", "The rest of the states lies in shells that aren't named, such as most elements' outer s, or in no orbital, as between the atoms. Most metals' empty p shells aren't projected on, so their neighbours' counts and shares take in part of that weight.", "The d shell of Sc is wide enough to take in part of the neighbours' states, so its weight in the filled states and at the Fermi level can be too high.", "The remaining notes are on the crystal's structure and ground state.", "r²SCAN can give a metal moments that are too large, or that the real one lacks, and can choose the wrong order."], "structure": {"cell": {"a": 4.798, "c": 23.556}, "sites": [["Sc", "3a", 0, 0, 0], ["Sc", "3a", 0, 0, 0.1281], ["Sc", "3a", 0, 0, 0.51], ["Mn", "3a", 0, 0, 0.6317], ["Ni", "3a", 0, 0, 0.3166], ["Ni", "3a", 0, 0, 0.8167], ["Ni", "9b", 0.1672, 0.8328, 0.3997], ["Ni", "9b", 0.1675, 0.8325, 0.9006]], "relaxed_in": "r²SCAN", "starting_structure": "a calculated one from the Alexandria database"}, "values": {"filled_shells": {"Sc 3d": {"electrons_per_atom": 2.0, "centre_eV": -2.41, "lower_mark_eV": -4.5, "upper_mark_eV": -0.5}, "Mn 3d": {"electrons_per_atom": 5.5, "centre_eV": -3.26, "lower_mark_eV": -4.4, "upper_mark_eV": -1.4}, "Ni 3d": {"electrons_per_atom": 8.9, "centre_eV": -2.09, "lower_mark_eV": -3.6, "upper_mark_eV": -0.7}}, "states_at_the_fermi_level_per_eV_per_atom": 0.61, "mean_states_per_eV_per_atom_in_ranges_from_the_fermi_level": {"−1.5 to 0 eV": 1.54, "−0.3 to 0 eV": 0.9, "0 to 0.3 eV": 0.64, "0 to 1.5 eV": 0.88}, "shares_at_the_fermi_level_percent": {"Ni 3d": 60, "Sc 3d": 16, "Mn 3d": 4, "the rest": 20}, "states_at_the_fermi_level_per_eV_per_atom_of_its_element": {"Sc 3d": 0.38, "Mn 3d": 0.27, "Ni 3d": 0.55}}, "ground_state": {"method": "r²SCAN", "program": "our DFT code", "energy_above_hull_meV_per_atom": 0, "magnetic_order": "ferromagnetic"}, "notes_on_the_results": {"notes": ["Within 1.5 eV of the Fermi level the density of states, per eV and atom and averaged over about 0.1 eV, is highest (2.73) at −1.05 eV. Within 1.5 eV of the Fermi level it is lowest (0.47) at +0.80 eV."]}, "run_times": {"this_property": ["Our DFT code, r²SCAN single point with density of states (12 atoms, 9×9×9 k-mesh, 16×16×16 k-mesh for the density of states, spin-polarised): 3.5 min on 16 vCPUs (AMD EPYC)."]}}